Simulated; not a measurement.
{"formula": "K3PS3", "space_group": "P2_13", "property": "spin–orbit splittings at the band edges", "method": {"name": "r²SCAN with spin–orbit coupling", "program": "dft", "known_error": "In our tests on 11 semiconductors with no atom heavier than tellurium, r²SCAN's split-off energies were typically 5% under the measured ones (in Carrier and Wei, arXiv:cond-mat/0403409), while its gaps are usually too narrow, and its spin splittings have had only one test against measurement (Sakano et al., arXiv:1205.3005)."}, "notes": ["The bands, and so the gap, were made self-consistent with spin–orbit coupling, with no atom moved.", "Coordinates of k are in the reciprocal axes of the conventional cell.", "The remaining notes are on the crystal's structure and ground state.", "The gap in r²SCAN+rVV10 is typically 20 to 30% too narrow, by our tests."], "values": {"r²SCAN_gap_without_the_coupling_eV": 2.95, "r²SCAN_gap_with_the_coupling_eV": 2.95, "valence_top_at": "near k = (0.42, 0, 0)", "conduction_bottom_at": "near k = (0.42, 0.42, 0.42)", "valence_spin_splitting_meV": 5, "conduction_spin_splitting_meV": 1}, "structure": {"cell": {"a": 9.244}, "sites": [["K", "4a", 0.0757, 0.0757, 0.0757], ["K", "4a", 0.3117, 0.3117, 0.3117], ["K", "4a", 0.8093, 0.8093, 0.8093], ["P", "4a", 0.522, 0.522, 0.522], ["S", "12b", 0.011, 0.198, 0.4079]], "relaxed_in": "r²SCAN+rVV10", "starting_structure": "a guess, made by putting other elements into another crystal's structure, and relaxing or resizing it with learned potentials"}, "ground_state": {"method": "r²SCAN+rVV10", "program": "dft", "energy_above_hull_meV_per_atom": 15, "magnetic_order": "none"}, "notes_on_the_results": {"notes": ["Without the coupling, neither edge is a threefold level that lies clear of the other bands, so no split-off energy is given.", "Spins at the valence edge: the band's two branches lie 4.9 meV apart. The edge lies 0.057 Å⁻¹ from X, where time reversal makes them meet, and 4.0 meV higher than the band there. The mean of the two branches is higher at the edge too, and without the coupling the edge already lies 0.07 Å⁻¹ from X. So it has been moved by something besides the splitting, and no linear coefficient describes it. Close to X the band's branches part by 2αk, with α of 0.11 eV Å along [1 0 0] and next to nothing across it, which doesn't count as the edge's.", "Spins at the conduction edge: the band's two branches lie 1.1 meV apart. The edge lies 0.098 Å⁻¹ from R, where time reversal makes them meet, and 17 meV lower than the band there. That is more than the splitting, so the edge has been moved by something else, and no linear coefficient describes it."]}, "run_times": {"this_property": ["r²SCAN single point, 2 runs (28 atoms): 25 s (3×3×3 k-mesh) and 37 s (54 k-points) on 4 vCPUs (Intel Xeon).", "r²SCAN single point with band energies, 2 runs (28 atoms, 3×3×3 k-mesh): 13 s (bands at 41 k-points) and 23 s (bands at 32 k-points) on 16 vCPUs.", "r²SCAN+SOC single point with band energies (28 atoms, 3×3×3 k-mesh, with a search for the band edges over many further k-points): 3.1 min on 16 vCPUs (Intel Xeon).", "Together these used 64 vCPU-minutes."]}}